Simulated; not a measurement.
{"formula": "SrBi6V4O20", "space_group": "P-1", "property": "vacancy", "of": {"defect": "Sr vacancy", "charge": 0}, "method": {"name": "r²SCAN supercell, relaxed in a fixed cell", "program": "dft", "known_error": "In 25 pure metals the vacancy's energy was 0.3 eV from the measured one on average and up to 1.1 eV off, and five vacancies other than O's in compounds with a gap were 0.2 to 1.1 eV too low; no alloy or metallic compound was checked, and of magnetic compounds only two oxides, whose O vacancies were 0.3 and 0.9 eV too high."}, "notes": ["It is in a supercell of 93 atoms that repeats every 10.4 Å.", "In the compound the chemical potential of Sr is at most its element's, and wherever it is lower, the vacancy costs less by as much.", "Only the neutral defect was calculated, though in a crystal with a gap a charged one may cost less.", "The values leave out spin–orbit coupling.", "The remaining notes are on the crystal's structure and ground state.", "With spin–orbit coupling a gap in r²SCAN is usually too narrow, so it needn't be nearer the real one than the gap without."], "caution": "Some of these results are doubtful; see the notes after them.", "values": {"formation_energy_with_its_atom_put_in_its_element_eV": 10.13, "element_as": "fcc Sr (space group Fm-3m, ferromagnetic in r²SCAN, unlike the real metal; the moments lower that metal by about 8 meV per Sr atom)", "change_of_net_moment_muB": 0.0}, "structure": {"cell": {"a": 7.149, "b": 7.95, "c": 9.384, "alpha": 106.65, "beta": 93.75, "gamma": 112.68}, "sites": [["Sr", "1a", 0, 0, 0], ["Bi", "2i", 0.2008, 0.7104, 0.6705], ["Bi", "2i", 0.3438, 0.1264, 0.519], ["Bi", "2i", 0.4235, 0.7913, 0.0713], ["V", "2i", 0.0533, 0.275, 0.7596], ["V", "2i", 0.3446, 0.3945, 0.2607], ["O", "2i", 0.0529, 0.791, 0.4258], ["O", "2i", 0.1059, 0.2439, 0.2741], ["O", "2i", 0.1296, 0.8314, 0.1447], ["O", "2i", 0.1692, 0.5254, 0.837], ["O", "2i", 0.2318, 0.1804, 0.7575], ["O", "2i", 0.3345, 0.9097, 0.8959], ["O", "2i", 0.3541, 0.3048, 0.0751], ["O", "2i", 0.3745, 0.6313, 0.3143], ["O", "2i", 0.4453, 0.9636, 0.6281], ["O", "2i", 0.4691, 0.6257, 0.6305]], "relaxed_in": "r²SCAN", "starting_structure": "a calculated one from the Materials Project"}, "ground_state": {"method": "r²SCAN", "program": "dft", "energy_above_hull_meV_per_atom": 0, "magnetic_order": "none"}, "notes_on_the_results": {"notes": ["With no atom moved, it would take 11.43 eV in a run without spin, and perhaps far less with spin.", "Relaxing moves the nearest atoms: 8 O by between 0.17 Å inwards and 0.48 Å outwards. That counts only the distance from the site, and the whole move is up to 0.90 Å. The distances that shorten by 0.4 Å or more, to under 3.6 Å, are 1 O–O from 2.82 to 1.43 Å, 1 Bi–O from 3.19 to 2.56 Å, 1 O–V from 3.44 to 2.65 Å, 1 O–V from 4.44 to 2.88 Å, 1 Bi–O from 3.72 to 2.95 Å, 1 O–O from 3.67 to 2.93 Å and 6 more, which may include new bonds. Further out, 2 O move by 1.0 to 1.4 Å.", "The crystal's gap in r²SCAN is 3.16 eV, and the vacancy leaves 2.0 empty states in it, about 2.8 eV above the valence band.", "A learned potential (PET-OMat) gave DFT its first guess, and found no other low minimum by pushing the atoms around this vacancy. Four further starting structures for DFT had a new bond between two of the vacancy's anions. One of those gave the lowest form. Also relaxed: the same site from a starting structure with bonded anions, 0.29 eV higher (its largest move is O's 1.87 Å and its shortest new contact is O–O at 1.44 Å); the same site from a starting structure with bonded anions, 0.31 eV higher (its largest move is O's 1.94 Å, its shortest new contact is O–O at 1.44 Å and its highest filled level lies about 0.4 eV above the valence band); the same site from its first guess, 0.36 eV higher (its largest move is O's 0.25 Å); the same site from a starting structure with bonded anions, 0.80 eV higher.", "The remaining notes are on the crystal's structure and ground state.", "The ground state's band edges weren't searched for again with spin–orbit coupling, so its gap with that may be too wide.", "Without spin–orbit coupling, a wide gap in r²SCAN of an oxide of Bi is typically within about 10% of the measured edge of absorption."]}, "run_times": {"this_property": ["The learned potential PET-OMat, relaxations of a supercell with a vacancy (92 atoms, 1 defect position): 4.1 min on 16 vCPUs (Intel Xeon).", "r²SCAN relaxation in a fixed cell, 6 runs (8 k-points): from 48 s (93 atoms, 10 steps) to 2.8 min (92 atoms, 19 steps) on 16 vCPUs, summing to 11 min.", "r²SCAN single point, 14 runs: from 8 s (31 atoms, 24 k-points) to 2.1 min (92 atoms, 8 k-points, spin-polarised) on 16 vCPUs, summing to 10 min.", "Together these used 6.6 vCPU-hours.", "Its runs, timed or not, include those on the perfect crystal, but not any shared ones behind its element's energy."]}}